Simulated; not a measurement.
{"formula": "CaLaAgTe3", "space_group": "P2_1/m", "property": "point defect", "of": {"defect": "Ca vacancy"}, "method": {"name": "r²SCAN+rVV10 supercell at one k-point, searched from several starting structures in PBEsol, corrected for its size, and set against HSE06's band edges", "program": "VASP 6.6.1, with our DFT code for the band edges and the permittivity, and pydefect 0.10.1 for the correction", "known_error": "This sort of defect wasn't checked systematically, but donors' levels deeper than 0.1 eV were 0.4 eV from measured ones on average, and anion vacancies' 0.6 eV, and localised holes were up to 0.8 eV too deep; formation energies were 0.5 eV off for Schottky and Frenkel pairs, nearly all in halides, and a like calculation of neutral oxygen vacancies was 0.8 eV off."}, "notes": ["Charges from +2 to −2 were calculated, in a supercell of 48 atoms whose images lie 11.7 Å apart. There, at one mean-value k-point, away from Γ, VASP relaxed 31 defect structures with PBEsol, and then, with r²SCAN+rVV10, the best at each charge that the defect held. A relaxation stops, often at its first step in the second functional, once it is predicted to gain under 4 meV more in the first or 8 meV in the second, and that gain is counted. One that runs out of steps may have up to 50 meV left. The size correction (after Kumagai and Oba) uses a static permittivity of 12.6 to 17.5 by axis.", "The remaining notes are on the crystal's structure and ground state.", "r²SCAN+rVV10 puts Cu's and Ag's filled d levels too high, so such a compound's gap is typically 0.6 to 1.1 eV too narrow, and can close.", "With spin–orbit coupling a gap in r²SCAN+rVV10 is usually too narrow, so it needn't be nearer the real one than the gap without."], "caution": "Some of these results are doubtful; see the notes after them.", "structure": {"cell": {"a": 8.944, "b": 4.37, "c": 9.805, "beta": 102.97}, "sites": [["Ag", "2e", 0.0803, 0.25, 0.0794], ["Ca", "2e", 0.6685, 0.25, 0.6651], ["La", "2e", 0.1865, 0.25, 0.7419], ["Te", "2e", 0.0867, 0.25, 0.3697], ["Te", "2e", 0.5815, 0.25, 0.3374], ["Te", "2e", 0.7459, 0.25, 0.9963]], "relaxed_in": "r²SCAN+rVV10", "starting_structure": "a calculated one from the Alexandria database"}, "values": {"host_band_gap_eV": 1.25, "stable_charges": null, "transition_levels": [{"charges": "0/-1", "above_valence_band_eV": null, "below_conduction_band_eV": null}, {"charges": "-1/-2", "above_valence_band_eV": 0.35, "below_conduction_band_eV": 0.9}], "formation_energy_with_fermi_level_at_valence_band_top_eV": {"+2": 1.92, "0": null, "-1": 2.08, "-2": 2.44}, "formation_energy_with_fermi_level_in_mid_gap_eV": 1.18, "growth_for_these_energies": {"favours_the_defect": "most", "chemical_potentials_from_elements_at_0_K_eV": {"Ca": -3.61}, "in_equilibrium_with": ["the phases into which the crystal would decompose, in its place", "elemental Ag", "solid CaTe from the Materials Project", "solid Ag₂Te from the Materials Project"]}, "opposite_growth": {"chemical_potentials_from_elements_at_0_K_eV": {"Ca": -3.5}, "in_equilibrium_with": ["the phases into which the crystal would decompose, in its place", "solid CaTe from the Materials Project", "solid LaTe₂ from the Materials Project", "solid La₆Te₁₁ from our own calculations"], "adds_to_formation_energy_eV": 0.11}, "unpaired_electrons": {"-1": 1, "-2": 0}}, "ground_state": {"method": "r²SCAN+rVV10", "program": "our DFT code", "energy_above_hull_meV_per_atom": 21, "magnetic_order": "none"}, "notes_on_the_results": {"notes": ["Aligned by the mean electrostatic potential, HSE06's valence-band top lies 0.23 eV below r²SCAN+rVV10's, and its conduction-band bottom 0.07 eV above r²SCAN+rVV10's, whose gap is 0.95 eV with the supercell's settings. These values leave out spin–orbit coupling, which narrows the ground state's gap by 0.20 eV. Unless it is said below, a deep level stays put while those edges move, so its depth changes by that edge's shift.", "The level (0/−1) isn't given: a further hole may well be held like the one before it, but this method can't show how deeply. At the level (−1/−2) the hole is localised on a single Te (one with 2 Ca and 2 La neighbours), though it is at the point of spreading. Its energy is taken from the orbital that it empties, in the distorted cell with that orbital filled, since r²SCAN would spread it out, and moves with the valence-band top from r²SCAN to HSE06. In our tests holes that spread this far over their neighbours came out 0.2 to 0.3 eV too deep in a cell of the usual size.", "At a charge of −2, its 6 nearest Te (at first 3.12 to 3.17 Å away) move by under 0.05 Å on average, and its 2 nearest Ag (at first 3.68 Å away) move about 0.05 Å inwards. At a charge of +2, one Te atom nearby moves 2.5 Å, into the empty site, and then has 4 Te at 2.90 to 3.31 Å. At a charge of −1 the defect has the localised hole. 49% of its orbital is on one Te. The Te's 2 bonds to Ca, of 3.10 Å, lengthen by between 0.13 and 0.19 Å, and its 2 bonds to La, of 3.17 Å, lengthen by 0.11 Å.", "These energies put the crystal 21 meV per atom above its competing phases of other formulas, which is within the functional's error, so it is taken as level with them, which narrows the chemical potentials' range or fixes them.", "The following capture's numbers are only for information, and aren't settled, since the carrier is loosely trapped, and in GaN such a one's emission came out 0.8 eV too low. At a charge of −1 the defect can capture an electron from the conduction-band bottom, which frees 0.90 eV. The atoms then move, by 2.7 amu^½ Å in mass-weighted distance, and give 0.38 eV to phonons, so the emission peaks at 0.52 eV. Of that relaxation, 0.12 eV is the correction for the cell's size, mostly for the ions' polarisation beyond it. The motion and its forces are only those within the cell. By the forces that set off that motion, the phonons' mean energy is 20 meV, and so the Huang–Rhys factor is 19. That makes the band 0.20 eV wide at half its height in the cold, and 0.34 eV at 300 K. The two states' parabolas cross 0.18 eV up, which is the classical barrier to capture without light. Any error in HSE06's gap passes into these energies.", "At a charge of 0 or above, the vacancy's holes can bond the anions around it in many ways. So further starting structures brought those anions together, or moved one towards the empty site. The most promising new structures, if any, were also relaxed in r²SCAN+rVV10, and count where it finds them clearly lower. A still lower one isn't ruled out. Much of the conduction-band bottom lies on La, whose 4f levels r²SCAN+rVV10 misplaces, so the defect's levels are less sure than usual.", "These further numbers aren't settled. A state at a charge of 0 isn't counted, since this method can't put a further, loosely held hole on the same footing as the trapped first one. If it is counted, then by r²SCAN+rVV10's own states, at +2, +1, 0, −1 and −2, without the trapped one, (+2/0) lies 0.09 eV above the valence-band top, and (0/−1) lies 0.14 eV above the valence-band top. A carrier in a wide orbital is counted from its band edge there, and moves with it from r²SCAN to HSE06. The energy of so spread a hole depends on the cell. At its one k-point, the perfect crystal's highest filled level lies 0.25 eV below the valence-band top.", "Whether a charge more positive than 0 is stable isn't known, since that turns on an energy that this method can't give.", "These numbers aren't settled, and are only for information. The charges that came out stable are +2, −1 and −2. With the Fermi level at the valence-band top, the formation energy came out at 2.05 eV or less at a charge of 0. A bound isn't a run's energy, but that of the next charge with a weakly bound carrier added. Counted from the valence-band top, the runs put the level (+2/−1) at 0.05 eV.", "With the Fermi level less than 0.03 eV below the conduction-band bottom its energy is below zero, so it would form until it had pushed the Fermi level back.", "At a charge of +2 it has in effect become Te on Ca's site beside a vacancy of Te. No barrier to that change was calculated, so a plain vacancy may persist, with other levels. Only the nearest neighbours are listed, so longer bonds may be left out."]}, "run_times": {"this_property": ["Our DFT code, r²SCAN single point, 2 runs (12 atoms): 14 s (24 k-points) and 23 s (100 k-points) on 4 vCPUs (AMD EPYC).", "Our DFT code, r²SCAN single point with band energies, 2 runs (12 atoms, 72 k-points): 11 s (bands at 33 k-points) and 19 s (bands at 124 k-points) on 16 vCPUs (AMD EPYC).", "Our DFT code, r²SCAN single point with band energies, 2 runs (12 atoms): 15 s (48 k-points, bands at 4 k-points) and 20 s (72 k-points, bands at 22 k-points) on 4 vCPUs.", "Our DFT code, HSE06 single point with band energies (12 atoms, 48 k-points, bands at 3 k-points): 2.3 min on 32 vCPUs (Intel Xeon).", "Our DFT code, HSE06 single point (12 atoms, 48 k-points): 97 s on 32 vCPUs (Intel Xeon).", "Our DFT code, r²SCAN DFPT Γ-point phonons, permittivity and Born charges with their ground state (12 atoms, 72 k-points, further k-points of its own for the field's response): 1.9 min on 16 vCPUs (AMD EPYC).", "pydefect, finite-size charge corrections, 28 runs: 2 to 4 s each on 4 vCPUs (AMD EPYC), summing to 73 s.", "Its runs, timed or not, include those on the perfect crystal, and any on an element, but not those behind its hull of competing phases."]}}